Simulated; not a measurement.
{"formula": "NaLa(SeO3)2", "space_group": "P2_1/c", "property": "band gap", "method": {"name": "HSE06, without phonons or spin–orbit coupling, but for the values that name the coupling", "program": "dft", "known_error": "In our tests on crystals other than halides to which it gave 4 to 6 eV, HSE06 missed 14 measured band gaps by 0.4 eV on average, nearly always too narrow, and 28 edges of absorption by as much, either way."}, "notes": ["Coordinates of k are in the reciprocal axes of the conventional cell."], "values": {"band_gap_eV": 5.05, "gap_type": "indirect", "valence_top_at": "zone-boundary point k = (0.5, 0, 0)", "conduction_bottom_at": "Γ", "least_direct_gap_eV": 5.08, "least_direct_gap_at": "Γ", "band_gap_with_spin_orbit_eV": 5.04}, "structure": {"cell": {"a": 6.683, "b": 6.773, "c": 13.619, "beta": 107.32}, "sites": [["Na", "4e", 0.0791, 0.1715, 0.3831], ["La", "4e", 0.4934, 0.6182, 0.836], ["Se", "4e", 0.0336, 0.1657, 0.1389], ["Se", "4e", 0.3765, 0.6476, 0.5688], ["O", "4e", 0.1241, 0.6612, 0.8332], ["O", "4e", 0.135, 0.2092, 0.5568], ["O", "4e", 0.2486, 0.1751, 0.2449], ["O", "4e", 0.3034, 0.7188, 0.1605], ["O", "4e", 0.4553, 0.515, 0.3544], ["O", "4e", 0.4678, 0.1829, 0.464]], "relaxed_in": "r²SCAN", "starting_structure": "a measured one from the Crystallography Open Database"}, "ground_state": {"method": "r²SCAN", "program": "dft", "energy_above_hull_meV_per_atom": 0, "band_gap_eV": 4.09, "magnetic_order": "none"}, "notes_on_the_results": {"notes": ["The gap with spin–orbit coupling is HSE06's, less the 0.01 eV that the coupling takes from the gap in r²SCAN on this structure."]}, "run_times": {"this_property": ["HSE06 single point with band energies (40 atoms, 12 k-points, bands at 7 k-points): 49 s on 16 vCPUs (AMD EPYC).", "r²SCAN+SOC single point with band energies (40 atoms, 24 k-points, with a search for the band edges over many further k-points): 43 s on 16 vCPUs (AMD EPYC).", "Together these used 25 vCPU-minutes.", "Of these, the runs added for a study of the band edges with spin–orbit coupling (methods run: r²SCAN+SOC) used 11 vCPU-minutes.", "A calculation may also rest on runs that weren't added for it."]}}